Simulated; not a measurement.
{"formula": "LiAt·H2O", "space_group": "Pmma", "property": "refractive index and optical absorption", "method": {"name": "r²SCAN with spin–orbit coupling, by independent particles, with the shift that would give HSE06's gap without the coupling, and without excitons, local fields or phonons", "program": "dft", "known_error": "In our tests it missed 15 measured gaps of compounds of Tl, Pb or Bi by 0.4 eV on average, mostly too low, and eight refractive indices were 4% too high."}, "notes": ["Each transition is smeared by 0.1 eV, which limits how well an onset is placed.", "Local fields would lower the index and the absorption most for light polarised perpendicular to its layers. In our tests on four layered semiconductors, that index less the one within the layers was 0.2 to 0.6 too high, so a large birefringence may be half the real one, and a small one many times too small or of the wrong sign.", "The remaining notes are on the crystal's structure and ground state.", "Nearly all the compounds of At from which the hull is built are copies of like elements' compounds, so a missing competing phase is likelier than usual.", "Spin–orbit coupling, left out unless a result names it, is strong in At. In our r²SCAN tests it raised four astatides' formation energies by 0.2 eV per At atom, lowered KAtF₄'s by as much, and narrowed the astatides' gaps by up to 0.9 eV.", "The gap in r²SCAN+rVV10 is typically 20 to 30% too narrow, by our tests.", "With spin–orbit coupling a gap in r²SCAN+rVV10 is usually too narrow, so it needn't be nearer the real one than the gap without."], "values": {"refractive_index_at_long_wavelengths": 1.97, "electronic_permittivity": 3.9, "refractive_index_at_589_nm": 2.06, "refractive_index_at_589_nm_by_polarisation": {"along a": 2.01, "along b": 2.05, "along c": 2.11}, "birefringence_at_long_wavelengths": 0.083, "birefringence_at_589_nm": 0.092, "abbe_number": 15, "onset_of_direct_absorption_at_1_per_μm_eV": 3.08, "onset_above_band_gap_eV": 0.17, "onset_of_direct_absorption_at_10_per_μm_eV": 4.18, "direct_absorption_at_589_nm_per_μm": 0, "efficiency_of_an_ideal_solar_cell_0.5_μm_thick_by_direct_absorption_percent": 3.5}, "structure": {"cell": {"a": 6.39, "b": 4.431, "c": 5.748}, "sites": [["Li", "2a", 0, 0, 0], ["O", "2e", 0.25, 0, 0.2246], ["H", "4k", 0.25, 0.1727, 0.3305], ["At", "2f", 0.25, 0.5, 0.7372]], "relaxed_in": "r²SCAN+rVV10", "starting_structure": "a guess, made by putting other elements into another crystal's structure, with its cell estimated from like compounds, by learned potentials and a fit to DFT's volumes"}, "ground_state": {"method": "r²SCAN+rVV10", "program": "dft", "energy_above_hull_meV_per_atom": 0, "magnetic_order": "none"}, "notes_on_the_results": {"notes": ["Every transition is moved up by 0.34 eV, which without the coupling would make the least direct gap 3.75 eV, as in HSE06. The coupling narrows r²SCAN's least direct gap by 0.73 eV, to 2.68 eV, which the shift makes 3.02 eV. It narrows r²SCAN's band gap by 0.57 eV, and the same change turns the 3.49 eV in HSE06 into 2.92 eV.", "Some polarisation reaches 1 per μm at 3.03 eV, and at 3.38 eV all of them do, a spread of 0.35 eV. By axis, it is first reached at 3.03 eV along a, 3.38 eV along b and 3.07 eV along c.", "Up to 10 eV, the mean ε₂, smoothed by 0.1 eV, has peaks of 6.0 at 6.5 eV and 5.5 at 7.8 eV.", "Sunlight (AM1.5G) offers 2.3 mA/cm² above the band gap of 2.92 eV, of which a film 500 nm thick on a mirror, with no reflection at its front, absorbs 1.5 by direct transitions. With only the radiative loss of a perfect absorber with that gap, a film's efficiency would be 3.5%.", "Without the coupling, by the same functional and shift, absorption would reach 1 per μm at 3.84 eV, which is 0.35 eV above its band gap of 3.49 eV; the spread between polarisations would be 0.54 eV; the index at 589 nm would be 2.01; the Abbe number would be 20.5; a film's efficiency would be 0.2%."]}, "run_times": {"this_property": ["r²SCAN single point, 2 runs (10 atoms): 4 s (60 k-points) and 10 s (240 k-points) on 4 vCPUs (Intel Xeon).", "r²SCAN single point with band energies, 2 runs (10 atoms, 60 k-points): 7 s (bands at 22 k-points) and 13 s (bands at 90 k-points) on 4 vCPUs (Intel Xeon).", "HSE06 single point with band energies (10 atoms, 54 k-points, bands at 4 k-points): 18 s on 16 vCPUs (Intel Xeon).", "r²SCAN+SOC single point with band energies (10 atoms, 60 k-points, with a search for the band edges over many further k-points): 81 s on 16 vCPUs (Intel Xeon).", "r²SCAN+SOC single point with independent-particle optics (10 atoms, 128 k-points, 8,192-point k-mesh for the optics, 68 empty bands): 25 min on 32 vCPUs (Intel Xeon).", "r²SCAN single point with independent-particle optics (10 atoms, 128 k-points, 8,192-point k-mesh for the optics, 34 empty bands): 3.1 min on 16 vCPUs (Intel Xeon).", "r²SCAN single point with independent-particle optics (10 atoms, 120 k-points, 34 empty bands, k·p interpolation between the k-points): 2.8 min on 4 vCPUs (Intel Xeon).", "Together these used 15 vCPU-hours."]}}